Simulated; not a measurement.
{"series": "Ions by the loss of Cl from MCl2(NHtBu), in the gas", "what_changes": "the central atom, M", "about": "These values are gathered from the members' own records, and the series may have further members that aren't given here. A pair of members is compared in the methods that have both. The methods disagree on it if two put it in opposite orders, each by more than any stated margin, and it's otherwise too close to tell if one is within that margin. Signs are counted likewise. A percentage is null where the mean size is within the margin. Agreement between methods doesn't show that they're right.", "quantities": [{"quantity": "the threshold at 0 K of dissociative attachment, with the electron on what is lost, in eV", "methods_and_checks": ["A threshold is the least energy that an electron has to bring for the parts at rest, with no barrier or resonance calculated, and a negative one means that the step gives out energy. Single points in PySCF, in a triple-zeta basis with diffuse functions (quadruple zeta for CCSD(T)), on ωB97X-D3(BJ) structures, with a shared spin–orbit shift and, unless the value is vertical, zero-point energy. A member may never have been made. Each ion has the lowest form that any start reached. Other isomers weren't searched for, and may lie lower. Thresholds of attachment aren't checked against measurements."], "members": [{"member": "e⁻ + ScCl2(NHtBu) → ScCl(NHtBu) + Cl⁻", "note": "ScCl(NHtBu) has 1 further Sc–C contact at a bonding distance (2.54 Å).", "ωB97M-V": 1.75, "PBE0-D3(BJ)": 1.77, "r²SCAN-D4": 1.79, "B2GP-PLYP-D3(BJ)": 1.92, "CCSD(T)": 1.91}, {"member": "e⁻ + YCl2(NHtBu) → YCl(NHtBu) + Cl⁻", "ωB97M-V": 1.87, "PBE0-D3(BJ)": 1.8, "r²SCAN-D4": 1.83, "B2GP-PLYP-D3(BJ)": 1.84, "CCSD(T)": 1.86}, {"member": "e⁻ + LaCl2(NHtBu) → LaCl(NHtBu) + Cl⁻", "note": "LaCl2(NHtBu) has 1 further La–C contact at a bonding distance (3.23 Å). LaCl(NHtBu) has 1 further La–C contact at a bonding distance (3.02 Å).", "ωB97M-V": 1.85, "PBE0-D3(BJ)": 1.75, "r²SCAN-D4": 1.71, "B2GP-PLYP-D3(BJ)": 1.82, "CCSD(T)": 1.76}, {"member": "e⁻ + BCl2(NHtBu) → BCl(NHtBu) + Cl⁻", "ωB97M-V": 1.63, "PBE0-D3(BJ)": 1.5, "r²SCAN-D4": 1.37, "B2GP-PLYP-D3(BJ)": 1.53, "CCSD(T)": 1.56}, {"member": "e⁻ + AlCl2(NHtBu) → AlCl(NHtBu) + Cl⁻", "ωB97M-V": 1.59, "PBE0-D3(BJ)": 1.4, "r²SCAN-D4": 1.39, "B2GP-PLYP-D3(BJ)": 1.5, "CCSD(T)": 1.55}, {"member": "e⁻ + GaCl2(NHtBu) → GaCl(NHtBu) + Cl⁻", "ωB97M-V": 0.76, "PBE0-D3(BJ)": 0.75, "r²SCAN-D4": 0.69, "B2GP-PLYP-D3(BJ)": 0.8}, {"member": "e⁻ + InCl2(NHtBu) → InCl(NHtBu) + Cl⁻", "ωB97M-V": 0.32, "PBE0-D3(BJ)": 0.26, "r²SCAN-D4": 0.18, "B2GP-PLYP-D3(BJ)": 0.29}, {"member": "e⁻ + SiCl2(NHtBu) → SiCl(NHtBu) + Cl⁻", "ωB97M-V": -1.0, "PBE0-D3(BJ)": -0.67, "r²SCAN-D4": -0.6, "B2GP-PLYP-D3(BJ)": -0.82, "CCSD(T)": -0.9}, {"member": "e⁻ + PCl2(NHtBu) → PCl(NHtBu) + Cl⁻", "ωB97M-V": -0.05, "PBE0-D3(BJ)": -0.08, "r²SCAN-D4": -0.15, "B2GP-PLYP-D3(BJ)": -0.11, "CCSD(T)": -0.07}, {"member": "e⁻ + AsCl2(NHtBu) → AsCl(NHtBu) + Cl⁻", "ωB97M-V": -0.25, "PBE0-D3(BJ)": -0.19, "r²SCAN-D4": -0.24, "B2GP-PLYP-D3(BJ)": -0.23, "CCSD(T)": -0.21}, {"member": "e⁻ + SbCl2(NHtBu) → SbCl(NHtBu) + Cl⁻", "ωB97M-V": -0.09, "PBE0-D3(BJ)": -0.03, "r²SCAN-D4": -0.05, "B2GP-PLYP-D3(BJ)": -0.04, "CCSD(T)": -0.03}], "agreement": {"margin": 0.05, "all methods": {"on_each_member's_sign": {"agree": 9, "disagree": 0, "too_close_to_tell": 2}, "on_each_pair's_order": {"agree": 50, "disagree": 2, "too_close_to_tell": 3}}, "PBE0-D3(BJ) against ωB97M-V": {"on_each_member's_sign": {"agree": 9, "disagree": 0, "too_close_to_tell": 2}, "on_each_pair's_order": {"agree": 50, "disagree": 0, "too_close_to_tell": 5}, "mean_difference": -0.0109, "mean_absolute_difference_as_percent_of_the_mean_size": 9.5, "mean_absolute_difference_in_changes_between_members_as_percent_of_their_mean_size": 12.4}, "r²SCAN-D4 against ωB97M-V": {"on_each_member's_sign": {"agree": 9, "disagree": 0, "too_close_to_tell": 2}, "on_each_pair's_order": {"agree": 50, "disagree": 1, "too_close_to_tell": 4}, "mean_difference": -0.0418, "mean_absolute_difference_as_percent_of_the_mean_size": 12.9, "mean_absolute_difference_in_changes_between_members_as_percent_of_their_mean_size": 15.7}, "B2GP-PLYP-D3(BJ) against ωB97M-V": {"on_each_member's_sign": {"agree": 9, "disagree": 0, "too_close_to_tell": 2}, "on_each_pair's_order": {"agree": 50, "disagree": 2, "too_close_to_tell": 3}, "mean_difference": 0.0109, "mean_absolute_difference_as_percent_of_the_mean_size": 7.2, "mean_absolute_difference_in_changes_between_members_as_percent_of_their_mean_size": 9.0}, "CCSD(T) against ωB97M-V": {"on_each_member's_sign": {"agree": 7, "disagree": 0, "too_close_to_tell": 2}, "on_each_pair's_order": {"agree": 31, "disagree": 1, "too_close_to_tell": 4}, "mean_difference": 0.0144, "mean_absolute_difference_as_percent_of_the_mean_size": 5.9, "mean_absolute_difference_in_changes_between_members_as_percent_of_their_mean_size": 7.6}}}, {"quantity": "the threshold at 0 K of dissociative ionisation, in eV", "methods_and_checks": ["A threshold is the least energy that an electron has to bring for the parts at rest, with no barrier or resonance calculated, and a negative one means that the step gives out energy. Single points in PySCF, in a triple-zeta basis with diffuse functions (quadruple zeta for CCSD(T)), on ωB97X-D3(BJ) structures, with a shared spin–orbit shift and, unless the value is vertical, zero-point energy. A member may never have been made. Each ion has the lowest form that any start reached. Other isomers weren't searched for, and may lie lower. The check that follows covers only the members that are marked as within it. On 16 measured thresholds of dissociative ionisation (of halomethanes, three hydrides and three carbonyls), ωB97M-V is off by a mean of 0.25 eV (2.1%), which passes the limit of 3% that was set beforehand, as do its trends."], "members": [{"member": "e⁻ + ScCl2(NHtBu) → ScCl(NHtBu)⁺ + Cl + 2 e⁻", "ωB97M-V": 11.12, "PBE0-D3(BJ)": 11.03, "r²SCAN-D4": 11.07, "B2GP-PLYP-D3(BJ)": 11.11, "CCSD(T)": 11.15}, {"member": "e⁻ + YCl2(NHtBu) → YCl(NHtBu)⁺ (rearranged) + Cl + 2 e⁻", "note": "YCl(NHtBu)⁺ has 1 new Y–C contact at a bonding distance (2.70 Å). So this value isn't comparable with an intact ion's.", "ωB97M-V": 10.94, "PBE0-D3(BJ)": 10.85, "r²SCAN-D4": 10.88, "B2GP-PLYP-D3(BJ)": 10.92, "CCSD(T)": 10.96}, {"member": "e⁻ + LaCl2(NHtBu) → LaCl(NHtBu)⁺ + Cl + 2 e⁻", "note": "LaCl2(NHtBu) has 1 further La–C contact at a bonding distance (3.23 Å).", "ωB97M-V": 10.43, "PBE0-D3(BJ)": 10.34, "r²SCAN-D4": 10.37, "B2GP-PLYP-D3(BJ)": 10.41, "CCSD(T)": 10.38}, {"member": "e⁻ + BCl2(NHtBu) → BCl(NHtBu)⁺ + Cl + 2 e⁻", "ωB97M-V": 11.32, "PBE0-D3(BJ)": 11.34, "r²SCAN-D4": 11.31, "B2GP-PLYP-D3(BJ)": 11.25, "CCSD(T)": 11.38}, {"member": "e⁻ + AlCl2(NHtBu) → AlCl(NHtBu)⁺ (rearranged) + Cl + 2 e⁻", "note": "AlCl(NHtBu)⁺ has 1 new Al–C contact at a bonding distance (2.23 Å). So this value isn't comparable with an intact ion's.", "ωB97M-V": 11.58, "PBE0-D3(BJ)": 11.51, "r²SCAN-D4": 11.59, "B2GP-PLYP-D3(BJ)": 11.59, "CCSD(T)": 11.67}, {"member": "e⁻ + GaCl2(NHtBu) → GaCl(NHtBu)⁺ + Cl + 2 e⁻", "ωB97M-V": 11.23, "PBE0-D3(BJ)": 11.18, "r²SCAN-D4": 11.25, "B2GP-PLYP-D3(BJ)": 11.2}, {"member": "e⁻ + InCl2(NHtBu) → InCl(NHtBu)⁺ + Cl + 2 e⁻", "ωB97M-V": 10.83, "PBE0-D3(BJ)": 10.72, "r²SCAN-D4": 10.77, "B2GP-PLYP-D3(BJ)": 10.74}, {"member": "e⁻ + SiCl2(NHtBu) → SiCl(NHtBu)⁺ + Cl + 2 e⁻", "ωB97M-V": 11.08, "PBE0-D3(BJ)": 11.11, "r²SCAN-D4": 11.12, "B2GP-PLYP-D3(BJ)": 11.04, "CCSD(T)": 11.12}, {"member": "e⁻ + PCl2(NHtBu) → PCl(NHtBu)⁺ + Cl + 2 e⁻", "ωB97M-V": 10.02, "PBE0-D3(BJ)": 10.07, "r²SCAN-D4": 10.04, "B2GP-PLYP-D3(BJ)": 9.91, "CCSD(T)": 9.97}, {"member": "e⁻ + AsCl2(NHtBu) → AsCl(NHtBu)⁺ + Cl + 2 e⁻", "ωB97M-V": 10.09, "PBE0-D3(BJ)": 10.09, "r²SCAN-D4": 10.07, "B2GP-PLYP-D3(BJ)": 9.96, "CCSD(T)": 10.02}, {"member": "e⁻ + SbCl2(NHtBu) → SbCl(NHtBu)⁺ + Cl + 2 e⁻", "ωB97M-V": 10.3, "PBE0-D3(BJ)": 10.24, "r²SCAN-D4": 10.23, "B2GP-PLYP-D3(BJ)": 10.14, "CCSD(T)": 10.21}], "agreement": {"margin": 0.05, "all methods": {"on_each_member's_sign": {"agree": 11, "disagree": 0}, "on_each_pair's_order": {"agree": 52, "disagree": 1, "too_close_to_tell": 2}}, "PBE0-D3(BJ) against ωB97M-V": {"on_each_member's_sign": {"agree": 11, "disagree": 0}, "on_each_pair's_order": {"agree": 53, "disagree": 0, "too_close_to_tell": 2}, "mean_difference": -0.0418, "mean_absolute_difference_as_percent_of_the_mean_size": 0.6, "mean_absolute_difference_in_changes_between_members_as_percent_of_their_mean_size": 10.6}, "r²SCAN-D4 against ωB97M-V": {"on_each_member's_sign": {"agree": 11, "disagree": 0}, "on_each_pair's_order": {"agree": 53, "disagree": 0, "too_close_to_tell": 2}, "mean_difference": -0.0218, "mean_absolute_difference_as_percent_of_the_mean_size": 0.4, "mean_absolute_difference_in_changes_between_members_as_percent_of_their_mean_size": 7.5}, "B2GP-PLYP-D3(BJ) against ωB97M-V": {"on_each_member's_sign": {"agree": 11, "disagree": 0}, "on_each_pair's_order": {"agree": 52, "disagree": 0, "too_close_to_tell": 3}, "mean_difference": -0.0609, "mean_absolute_difference_as_percent_of_the_mean_size": 0.6, "mean_absolute_difference_in_changes_between_members_as_percent_of_their_mean_size": 10.4}, "CCSD(T) against ωB97M-V": {"on_each_member's_sign": {"agree": 9, "disagree": 0}, "on_each_pair's_order": {"agree": 34, "disagree": 0, "too_close_to_tell": 2}, "mean_difference": -0.00222, "mean_absolute_difference_as_percent_of_the_mean_size": 0.5, "mean_absolute_difference_in_changes_between_members_as_percent_of_their_mean_size": 11.2}}}, {"quantity": "the threshold at 0 K of dissociative attachment, with the electron on what remains, in eV", "methods_and_checks": ["A threshold is the least energy that an electron has to bring for the parts at rest, with no barrier or resonance calculated, and a negative one means that the step gives out energy. Single points in PySCF, in a triple-zeta basis with diffuse functions (quadruple zeta for CCSD(T)), on ωB97X-D3(BJ) structures, with a shared spin–orbit shift and, unless the value is vertical, zero-point energy. A member may never have been made. Each ion has the lowest form that any start reached. Other isomers weren't searched for, and may lie lower. Thresholds of attachment aren't checked against measurements."], "members": [{"member": "e⁻ + ScCl2(NHtBu) → ScCl(NHtBu)⁻ (rearranged) + Cl", "note": "ScCl(NHtBu)⁻ has 1 stretched or broken Sc–C bond (3.52 Å). So this value isn't comparable with an intact ion's. In the reference determinant of CCSD(T), ScCl(NHtBu)⁻ is a mixture of spins (⟨S²⟩ is 0.34, against 0.00 for a pure singlet), which makes CCSD(T) less sure.", "ωB97M-V": 4.32, "PBE0-D3(BJ)": 4.42, "r²SCAN-D4": 4.6, "B2GP-PLYP-D3(BJ)": 4.38, "CCSD(T)": 4.25}, {"member": "e⁻ + YCl2(NHtBu) → YCl(NHtBu)⁻ + Cl", "ωB97M-V": 4.33, "PBE0-D3(BJ)": 4.32, "r²SCAN-D4": 4.48, "B2GP-PLYP-D3(BJ)": 4.26, "CCSD(T)": 4.09}, {"member": "e⁻ + LaCl2(NHtBu) → LaCl(NHtBu)⁻ + Cl", "note": "LaCl2(NHtBu) has 1 further La–C contact at a bonding distance (3.23 Å).", "ωB97M-V": 4.52, "PBE0-D3(BJ)": 4.47, "r²SCAN-D4": 4.45, "B2GP-PLYP-D3(BJ)": 4.42, "CCSD(T)": 4.19}, {"member": "e⁻ + BCl2(NHtBu) → BCl(NHtBu)⁻ + Cl", "ωB97M-V": 4.45, "PBE0-D3(BJ)": 4.54, "r²SCAN-D4": 4.5, "B2GP-PLYP-D3(BJ)": 4.49, "CCSD(T)": 4.36}, {"member": "e⁻ + AlCl2(NHtBu) → AlCl(NHtBu)⁻ + Cl", "ωB97M-V": 3.35, "PBE0-D3(BJ)": 3.33, "r²SCAN-D4": 3.46, "B2GP-PLYP-D3(BJ)": 3.4, "CCSD(T)": 3.32}, {"member": "e⁻ + GaCl2(NHtBu) → GaCl(NHtBu)⁻ + Cl", "ωB97M-V": 1.98, "PBE0-D3(BJ)": 2.06, "r²SCAN-D4": 2.05, "B2GP-PLYP-D3(BJ)": 2.05}, {"member": "e⁻ + InCl2(NHtBu) → InCl(NHtBu)⁻ + Cl", "ωB97M-V": 1.28, "PBE0-D3(BJ)": 1.3, "r²SCAN-D4": 1.27, "B2GP-PLYP-D3(BJ)": 1.19}, {"member": "e⁻ + SiCl2(NHtBu) → SiCl(NHtBu)⁻ + Cl", "ωB97M-V": 2.48, "PBE0-D3(BJ)": 2.56, "r²SCAN-D4": 2.62, "B2GP-PLYP-D3(BJ)": 2.53, "CCSD(T)": 2.44}, {"member": "e⁻ + PCl2(NHtBu) → PCl(NHtBu)⁻ + Cl", "ωB97M-V": 2.25, "PBE0-D3(BJ)": 2.31, "r²SCAN-D4": 2.3, "B2GP-PLYP-D3(BJ)": 2.21, "CCSD(T)": 2.14}, {"member": "e⁻ + AsCl2(NHtBu) → AsCl(NHtBu)⁻ + Cl", "ωB97M-V": 1.9, "PBE0-D3(BJ)": 2.0, "r²SCAN-D4": 2.02, "B2GP-PLYP-D3(BJ)": 1.92, "CCSD(T)": 1.84}, {"member": "e⁻ + SbCl2(NHtBu) → SbCl(NHtBu)⁻ + Cl", "ωB97M-V": 1.94, "PBE0-D3(BJ)": 2.04, "r²SCAN-D4": 2.09, "B2GP-PLYP-D3(BJ)": 1.98, "CCSD(T)": 1.91}], "agreement": {"margin": 0.05, "all methods": {"on_each_member's_sign": {"agree": 11, "disagree": 0}, "on_each_pair's_order": {"agree": 46, "disagree": 3, "too_close_to_tell": 6}}, "PBE0-D3(BJ) against ωB97M-V": {"on_each_member's_sign": {"agree": 11, "disagree": 0}, "on_each_pair's_order": {"agree": 50, "disagree": 1, "too_close_to_tell": 4}, "mean_difference": 0.05, "mean_absolute_difference_as_percent_of_the_mean_size": 2.2, "mean_absolute_difference_in_changes_between_members_as_percent_of_their_mean_size": 4.4}, "r²SCAN-D4 against ωB97M-V": {"on_each_member's_sign": {"agree": 11, "disagree": 0}, "on_each_pair's_order": {"agree": 46, "disagree": 2, "too_close_to_tell": 7}, "mean_difference": 0.0945, "mean_absolute_difference_as_percent_of_the_mean_size": 3.7, "mean_absolute_difference_in_changes_between_members_as_percent_of_their_mean_size": 7.4}, "B2GP-PLYP-D3(BJ) against ωB97M-V": {"on_each_member's_sign": {"agree": 11, "disagree": 0}, "on_each_pair's_order": {"agree": 50, "disagree": 1, "too_close_to_tell": 4}, "mean_difference": 0.00273, "mean_absolute_difference_as_percent_of_the_mean_size": 1.9, "mean_absolute_difference_in_changes_between_members_as_percent_of_their_mean_size": 5.1}, "CCSD(T) against ωB97M-V": {"on_each_member's_sign": {"agree": 9, "disagree": 0}, "on_each_pair's_order": {"agree": 32, "disagree": 2, "too_close_to_tell": 2}, "mean_difference": -0.111, "mean_absolute_difference_as_percent_of_the_mean_size": 3.4, "mean_absolute_difference_in_changes_between_members_as_percent_of_their_mean_size": 8.3}}}]}